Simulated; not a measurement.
{"formula": "SbI3", "space_group": "R-3", "property": "point defect", "of": {"defect": "interstitial H"}, "method": {"name": "r²SCAN+rVV10 supercell at one k-point, searched from several starting structures in PBEsol, corrected for its size, and set against HSE06's band edges", "program": "VASP 6.6.1, with our DFT code for the band edges and the permittivity, and pydefect 0.10.1 for the correction", "known_error": "Hydrogen's levels were 0.07 eV from measured ones on average in eight semiconductors; formation energies were 0.5 eV off for Schottky and Frenkel pairs, nearly all in halides, and a like calculation of neutral oxygen vacancies was 0.8 eV off."}, "notes": ["Charges from +1 to −1 were calculated, in a supercell of 48 atoms whose images lie 13.3 Å apart. There, at one mean-value k-point, away from Γ, VASP relaxed eleven defect structures with PBEsol, and then, with r²SCAN+rVV10, the best at each charge that the defect held. A relaxation stops, often at its first step in the second functional, once it is predicted to gain under 4 meV more in the first or 8 meV in the second, and that gain is counted. One that runs out of steps may have up to 50 meV left. The size correction (after Kumagai and Oba) uses a static permittivity of 7 to 22 by axis.", "H₂ is taken as no richer than at 1000 K and 1 bar, and all else is at 0 K. Steam and hydrogen's other gaseous compounds are counted only as solids at 0 K, so in a crystal that hydrogen reduces easily the true formation energy is higher.", "The remaining notes are on the crystal's structure and ground state.", "The gap of a halide in r²SCAN+rVV10 is typically 25 to 35% too narrow, by our tests.", "With spin–orbit coupling a gap in r²SCAN+rVV10 is usually too narrow, so it needn't be nearer the real one than the gap without."], "caution": "Some of these results are doubtful; see the notes after them.", "values": {"host_band_gap_eV": 2.61, "stable_charges": [1, -1], "transition_levels": [{"charges": "+1/-1", "above_valence_band_eV": 1.31, "below_conduction_band_eV": 1.3}], "formation_energy_with_fermi_level_at_valence_band_top_eV": {"+1": 0.48, "0": 2.32, "-1": 3.1}, "formation_energy_with_fermi_level_in_mid_gap_eV": 1.79, "growth_for_these_energies": {"favours_the_defect": "most", "chemical_potentials_from_elements_at_0_K_eV": {"H": -0.71}, "in_equilibrium_with": ["H₂ gas at 1000 K and 1 bar"]}}, "structure": {"cell": {"a": 7.424, "c": 20.703}, "sites": [["Sb", "6c", 0, 0, 0.1683], ["I", "18f", 0.0058, 0.3366, 0.919]], "relaxed_in": "r²SCAN+rVV10", "starting_structure": "a measured one from the Crystallography Open Database"}, "ground_state": {"method": "r²SCAN+rVV10", "program": "our DFT code", "energy_above_hull_meV_per_atom": 0, "magnetic_order": "none"}, "notes_on_the_results": {"notes": ["Aligned by the mean electrostatic potential, HSE06's valence-band top lies 0.23 eV below r²SCAN+rVV10's, and its conduction-band bottom 0.14 eV above r²SCAN+rVV10's, whose gap is 2.25 eV with the supercell's settings. These values leave out spin–orbit coupling, which narrows the ground state's gap by 0.41 eV. Unless it is said below, a deep level stays put while those edges move, so its depth changes by that edge's shift.", "The level (+1/−1) takes more than one electron at once (negative U), and there the charge 0 lies 0.53 eV higher.", "At a charge of +1, it has 1 I at 1.70 Å. At a charge of −1, it has 1 Sb at 1.74 Å, and one Sb atom has moved 1.0 Å towards it.", "Not every starting structure settled in the search for a distortion that traps a hole at a charge of −1, so a lower state at a charge of 0 may have been missed.", "These further numbers aren't settled. At a charge of 0 the search for a trapped hole found one that is bound by 1.14 eV, but without the hole that structure relaxes in PBEsol to 0.11 eV below the counted one at −1. The distortion that traps the hole costs 0.80 eV, so that its light would peak at 0.67 eV.", "Only the nearest neighbours are listed, so longer bonds may be left out. HSE06 often makes so wide a gap too narrow, by a few tenths of an eV or, in the widest, by over 2 eV, so levels may lie further from one edge or both than is given, and one just inside the true gap may be missed. The edges' error also passes into the formation energies of charged states, and of those with a shallow or localised carrier."]}, "run_times": {"this_property": ["Our DFT code, r²SCAN single point, 2 runs (8 atoms): 9 s (3×3×3 k-mesh) and 13 s (5×5×5 k-mesh) on 4 vCPUs (AMD EPYC).", "Our DFT code, r²SCAN single point with band energies, 3 runs (8 atoms, 3×3×3 k-mesh): from 11 s (bands at 15 k-points) to 17 s (bands at 51 k-points) on 4 vCPUs (AMD EPYC), summing to 43 s.", "Our DFT code, HSE06 single point with band energies (8 atoms, 3×3×3 k-mesh, bands at 6 k-points): 50 s on 16 vCPUs (AMD EPYC).", "Our DFT code, r²SCAN single point with band energies (8 atoms, 4×4×4 k-mesh, bands at 4 k-points): 12 s on 4 vCPUs (AMD EPYC).", "Our DFT code, r²SCAN DFPT Γ-point phonons, permittivity and Born charges with their ground state (8 atoms, 4×4×4 k-mesh, further k-points of its own for the field's response): 23 s on 16 vCPUs (AMD EPYC).", "pydefect, finite-size charge corrections, 20 runs: 2 to 3 s each on 4 vCPUs (Intel Xeon), summing to 41 s.", "Its runs, timed or not, include those on the perfect crystal, and any on an element, but not those behind its hull of competing phases."]}}